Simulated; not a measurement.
{"formula": "LiV3O8", "space_group": "P2_1/m", "property": "relaxed structure and ground state", "method": {"name": "optB88-vdW", "program": "VASP 6.6.1", "in_general": "The crystal is relaxed with density functional theory in VASP, a plane-wave PAW code, using optB88-vdW, a nonlocal van der Waals functional, with spin. DFT starts from a learned potential's guess (PET-MAD or PET-OMat) where that lies near the starting structure, and from the starting structure too where the guess goes far. A few collinear magnetic orders are tried wherever a moment survives, and the relaxation keeps the starting symmetry unless such an order lowers it. All this is at 0 K, for perfectly ordered crystals, without zero-point energy, spin–orbit coupling or a Hubbard U. VASP gives the energies, forces and stresses, and our own optimiser moves the atoms and the cell, with the stress corrected for the finite cutoff."}, "values": {"volume_Å3_per_atom": 11.29, "density_g_per_cm3": 3.53, "formation_energy_eV_per_atom": -2.544, "band_gap_eV": 1.56, "least_direct_gap_eV": 1.87, "magnetic_order": "none"}, "structure": {"cell": {"a": 6.658, "b": 3.564, "c": 11.793, "beta": 104.39}, "sites": [["Li", "2e", 0.184, 0.25, 0.1811], ["V", "2e", 0.698, 0.25, 0.0386], ["V", "2e", 0.7292, 0.25, 0.3068], ["V", "2e", 0.8661, 0.25, 0.5801], ["O", "2e", 0.0539, 0.25, 0.4294], ["O", "2e", 0.1812, 0.25, 0.6758], ["O", "2e", 0.3923, 0.25, 0.9579], ["O", "2e", 0.5012, 0.25, 0.2187], ["O", "2e", 0.6641, 0.25, 0.4502], ["O", "2e", 0.7585, 0.25, 0.6886], ["O", "2e", 0.8262, 0.25, 0.9379], ["O", "2e", 0.8771, 0.25, 0.1738]], "relaxed_in": "optB88-vdW", "starting_structure": "a calculated one from the Materials Project", "before_relaxation": {"space_group": "P2_1/m", "cell": {"a": 6.658, "b": 3.557, "c": 11.718, "beta": 104.44}, "sites": [["Li", "2e", 0.1839, 0.25, 0.1822], ["V", "2e", 0.6966, 0.25, 0.0385], ["V", "2e", 0.7292, 0.25, 0.307], ["V", "2e", 0.8699, 0.25, 0.5809], ["O", "2e", 0.0508, 0.25, 0.4286], ["O", "2e", 0.1827, 0.25, 0.6751], ["O", "2e", 0.3929, 0.25, 0.9582], ["O", "2e", 0.5001, 0.25, 0.2186], ["O", "2e", 0.6666, 0.25, 0.4515], ["O", "2e", 0.764, 0.25, 0.691], ["O", "2e", 0.8253, 0.25, 0.9375], ["O", "2e", 0.8752, 0.25, 0.1745]]}}, "notes_on_the_results": {"notes": ["Relaxed LiV₃O₈: space group P2_1/m, 24 atoms in the primitive cell, 11.29 Å³ per atom, 3.53 g/cm³", "Neighbours: Li has 6 O at 2.02 to 2.32 Å [LiO₆ octahedron, uneven bonds, angles 77 to 104°]. V1 has 5 O at 1.63 to 2.02 Å [distorted VO₅ square pyramid]. V2 has 6 O (1 at 1.61 and 5 at 1.85 to 2.28 Å) [VO₆ octahedron, uneven bonds, angles 73 to 107°]. V3 has 6 O (4 at 1.61 to 1.87, 1 at 2.12 and 1 at 2.41 Å) [VO₆ octahedron, uneven bonds, angles 75 to 107°]. O1 has 4 V (2 at 1.87, 1 at 2.28 and 1 at 2.41 Å, the nearest two 144° apart). O2 has 3 V (2 at 1.87 and 1 at 2.12 Å, the nearest two 144° apart). O3 has 3 V (2 at 1.88 and 1 at 2.02 Å). O4 has 1 V at 1.61 Å and 1 Li at 2.05 Å. O5 has 2 V at 1.77 and 1.85 Å (119° apart). O6 and O7 have 1 V at 1.61 to 1.63 Å and 2 Li at 2.26 to 2.32 Å. O8 has 2 V at 1.74 and 2.05 Å and 1 Li at 2.02 Å. The shortest V–V distance is 3.12 Å, Li–V 3.25 Å and Li–Li 3.56 Å.", "Formation energy: −2.544 eV per atom, from bcc Li (space group Im-3m), bcc V (space group Im-3m) and O₂ molecules.", "Magnetism: no moments survive from a start with parallel spins.", "Band gap (optB88-vdW): 1.56 eV, indirect, from a point near k = (0.49, 0.45, −0.47) to the zone-boundary point k = (0.5, 0, 0). The least direct gap is 1.87 eV, at a point near k = (0.33, 0, −0.23). Here k is in the reciprocal axes of the conventional cell."]}, "run_times": {"this_calculation": ["The learned potential PET-OMat, first guess at the structure, which DFT may not use (24 atoms): 15 s on 4 vCPUs (AMD EPYC).", "VASP, optB88-vdW single point, 2 runs (24 atoms): 89 s (18 k-points, spin-polarised, light settings) and 3.4 min (72 k-points) on 32 vCPUs (AMD EPYC).", "The learned potential PET-OMat, finite-difference Hessian to precondition DFT's relaxation (24 atoms): 13 s on 4 vCPUs (AMD EPYC).", "VASP, optB88-vdW relaxation (24 atoms, 18 k-points, 5 steps): 6.5 min on 32 vCPUs (Intel Xeon).", "VASP, optB88-vdW single point with band energies (24 atoms, 40 k-points, bands at 155 k-points): 11 min on 32 vCPUs (AMD EPYC).", "Together these used 12 vCPU-hours."]}}